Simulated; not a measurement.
{"formula": "LiBr", "space_group": "Fm-3m", "property": "an error bar on a formation energy", "method": {"name": "BEEF-vdW's ensemble, starting from the crystal as relaxed in r²SCAN", "program": "VASP 6.6.1", "settings": {"compare": "elements"}, "run_in": "BEEF-vdW", "as_run": ["Energies in BEEF-vdW, by VASP. Each spread is one standard deviation over its ensemble of functionals, with the structures and densities held.", "The crystal was relaxed again in BEEF-vdW, and its volume grew by 2.0%."], "by_quantity": ["formation energy: BEEF-vdW, with its ensemble's spread"], "in_general": "The crystal, its elements and competing phases are relaxed in BEEF-vdW, a trained functional with an ensemble of variants (Wellendorff et al., 2012). Of our 124 nonmagnetic compounds, 65% had a measured enthalpy within one spread. BEEF-vdW's formation enthalpies were 0.18 eV per atom too shallow for insulators, 0.12 for carbides, nitrides and borides, and about right for intermetallics. The spread misses errors that all variants share, as in NiO. VASP gives the energies, their parts, forces and stresses, and ASE makes the ensemble's members from the parts. Our own scripts step the structures to their minima, take differences between phases, and work out the members' spread and shares."}, "notes": ["Energies in BEEF-vdW, by VASP. Each spread is one standard deviation over its ensemble of functionals, with the structures and densities held.", "It wasn't set against any competing phase."], "values": {"formation_energy_in_BEEF-vdW_in_eV_per_atom": -1.58, "spread_of_the_formation_energy_over_BEEF-vdW's_ensemble_in_eV_per_atom": 0.171}, "structure": {"cell": {"a": 5.481}, "sites": [["Li", "4a", 0, 0, 0], ["Br", "4b", 0.5, 0.5, 0.5]], "relaxed_in": "r²SCAN", "starting_structure": "a measured one from the Crystallography Open Database"}, "notes_on_the_results": {"notes": ["The crystal was relaxed again in BEEF-vdW, and its volume grew by 2.0%.", "Formation energy: −1.580 eV per atom, with a spread of 0.171, from bcc Li (space group Im-3m) and solid Br₂ (space group Cmce)."], "on_the_method": {"uncertainty_of_the_calculation": {"formation energy": "0.17 eV per atom"}}}, "run_times": {"this_calculation": ["VASP, BEEF-vdW single point, 2 runs (2 atoms): 8 s (5×5×5 k-mesh, light settings) and 9 s (8×8×8 k-mesh) on 16 vCPUs.", "The learned potential PET-OMat, finite-difference Hessian to precondition DFT's relaxation (2 atoms): 8 s on 4 vCPUs (AMD EPYC).", "VASP, BEEF-vdW relaxation (2 atoms, 5×5×5 k-mesh, 2 steps): 12 s on 16 vCPUs (AMD EPYC).", "VASP, BEEF-vdW single point with its error ensemble, 3 runs: from 11 s (1 atom, 18×18×18 k-mesh) to 30 s (4 atoms, 144 k-points) on 16 vCPUs (AMD EPYC), summing to 57 s.", "Together these used 23 vCPU-minutes."]}}